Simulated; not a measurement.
{"material": "amorphous SiO₂/largely crystalline HfO₂ with an oxide layer of 75% Ta and 25% Dy", "family": "dipole layers between amorphous silica and largely crystalline hafnia", "design": {"dopant": "Dy", "codopant": "Ta", "share": 75}, "added_cations_1e14_per_cm2": {"Dy": 1.81, "Ta": 5.44}, "method": "Learned potentials made this structure. NEP89 quenched the two films, and PET-MAD relaxed them, and then, with every mass set to 25 u, melted the middle of the stack at 5000 K, held it at 3200 K for 4.5 ps, cooled it to 1400 K in 9 ps and then to 100 K, and relaxed it. r²SCAN in our DFT code at 500 eV (PAW, Γ point, dipole correction) then relaxed it for up to 12 steps, towards 0.12 eV/Å. Atoms tagged 0 stayed where the potentials put them, and those tagged 2 moved as one body. The undoped stacks' and crystalline oxides' values were calculated beforehand in our DFT code, with the same PAW files. A threshold shift is the vacuum step of a blank, which is the same stack with a layer of HfO₂, less this stack's. The learned potential is poor for open 4f shells, so it melted Y in place of Dy, and only the DFT relaxation tells the two apart. There Dy is trivalent, with its 4f electrons held in the core, so their levels are left out of the gap.", "check_against_measurements": "This method missed its check: for six elements, differences between mean shifts were 0.32 V off, where 0.25 was allowed and predicting no change gives 0.44. That supports a large change's direction, and not its size. The other quantities are unchecked. Measured with Dy alone, in other stacks: about −0.25 V from a 1 nm cap, of which an unknown share reached the interface (Van Elshocht et al., Journal of Vacuum Science and Technology B 27, 209, 2009).", "limits": "There is no silicon channel, gate metal or fixed charge, and the layer was put at the interface by hand. The potentials have no explicit long-range electrostatics. PET-MAD's energies favour large dipoles more than r²SCAN's do, so it probably exaggerates differences between layers. The slab's free faces can set its gap. The melt's height is fixed by an assumed volume for each oxide, which the added thickness mostly repeats.", "note": "This is one small glass. Its step scatters from glass to glass by 0.6 to 1.2 V, depending on the layer, so only the mean of many is a prediction. A state's shares are as our DFT code divides it among the atoms, and another division would give other shares.", "caution": "Some of these results are doubtful; see the notes after them.", "zero_of_the_shifts": "The blank only adds HfO₂ to HfO₂, which should shift nothing, yet its vacuum step lies 0.26 ± 0.05 V from that of the stack with no layer, for an unknown cause. So the zero of these shifts is unsure by about that much, and those from the blank were mostly more negative than the measured ones. This layer's mean shift is negative from the blank and positive from the stack with no layer, so the calculation doesn't show which way it moves a threshold.", "threshold_shift_of_all_cells_V": {"mean": -0.129, "standard_error": 0.079, "cells": 127, "mean_from_the_stack_with_no_layer": 0.136}, "r2SCAN": {"vacuum_step_hafnia_less_silica_eV": -1.684, "slab_gap_eV": 3.965, "highest_filled_state_shares": {"O": 0.94, "Si": 0.01, "Hf": 0.02, "Dy": 0.01, "Ta": 0.01}, "lowest_empty_state_shares": {"O": 0.35, "Si": 0.0, "Hf": 0.15, "Dy": 0.01, "Ta": 0.49}, "threshold_shift_V": 0.301, "largest_force_left_eV_per_angstrom": 0.099, "dopants": {"Dy": {"effective_coordination_number": 4.91, "oxygen_bond_angstrom": 2.233, "share_of_its_oxygens_on_Si": 0.2, "share_of_its_oxygens_on_Hf": 0.5}, "Ta": {"effective_coordination_number": 4.69, "oxygen_bond_angstrom": 1.912, "share_of_its_oxygens_on_Si": 0.38, "share_of_its_oxygens_on_Hf": 0.35}}, "Si_O_Si_bridges": 42, "oxygens_on_one_Si": 12, "O_O_bonds": 0}, "structure_from_the_learned_potentials": {"cell_angstrom": [10.5, 10.5, 30.0], "elements": "O O O O O O O O Si O Si O O O Si O Si O O Si O Si O O Si Si Si O O O Si O O O Si O Si O O O Si O O O O O O O O Si Si Si Si O Si O O O O Si O O Si O Si O Si O O O Si Si Hf O O Hf Hf O O O O Hf O O O O O Hf O Hf O O O O Hf O O Hf O Hf O Hf O O O O O O Hf O O O O Hf Hf Hf O Hf O O Hf O O O Hf O Hf O O O Hf Hf O O Hf O Hf O O O Hf O Hf O O O O O O O Dy O O O O O Ta Ta O O Dy Ta O O O Ta Ta O O Ta", "tags": "00101010110110110010100000011110010101010110100010100010111100111010101121212222121221211112112121121212221122221211212211212212212211211112121111111111111111111111111111", "positions_angstrom": [[5.346, 7.885, 5.686], [6.791, 5.822, 6.086], [7.281, 10.267, 10.656], [0.037, 2.566, 6.902], [9.193, 5.804, 12.405], [3.437, 4.273, 8.32], [10.188, 3.326, 12.093], [1.665, 0.792, 5.933], [4.069, 1.264, 13.768], [6.344, 2.013, 10.047], [1.586, 2.216, 6.696], [7.171, 4.984, 9.962], [10.493, 0.788, 12.557], [2.336, 8.826, 7.432], [7.576, 1.02, 9.727], [1.905, 3.947, 10.018], [7.77, 0.373, 6.534], [4.191, 5.452, 6.062], [3.522, 5.971, 10.906], [1.474, 7.513, 7.908], [7.308, 4.153, 12.4], [8.383, 5.905, 6.356], [7.542, 0.557, 8.13], [5.347, 9.317, 7.882], [9.937, 8.491, 6.146], [5.214, 8.133, 8.997], [2.143, 9.734, 6.071], [3.937, 5.169, 15.001], [5.756, 8.779, 12.225], [4.07, 8.357, 10.112], [1.021, 0.777, 13.844], [5.153, 6.782, 8.081], [8.458, 3.424, 8.221], [5.063, 3.91, 11.189], [2.932, 2.97, 9.135], [4.949, 1.584, 12.426], [5.375, 6.476, 6.484], [0.771, 9.942, 14.704], [8.534, 5.994, 7.981], [3.318, 7.392, 13.301], [9.028, 3.075, 6.723], [8.894, 1.65, 10.519], [9.799, 4.887, 10.025], [8.937, 9.77, 6.235], [1.118, 5.606, 11.687], [9.098, 7.178, 5.609], [3.725, 9.862, 5.63], [1.899, 6.135, 7.129], [8.428, 8.427, 12.001], [8.52, 4.809, 9.091], [7.038, 8.815, 11.228], [2.922, 4.879, 6.89], [5.168, 9.394, 6.253], [10.449, 7.977, 7.6], [9.414, 1.894, 12.062], [0.84, 8.941, 5.367], [6.597, 7.962, 9.889], [4.045, 2.532, 14.812], [0.793, 2.113, 14.731], [4.814, 3.863, 15.393], [6.382, 10.398, 5.82], [2.355, 1.893, 8.082], [2.072, 5.575, 10.365], [3.773, 2.013, 10.092], [7.721, 3.504, 13.785], [8.192, 1.866, 6.026], [5.07, 2.314, 10.991], [2.261, 3.598, 6.098], [1.599, 6.862, 9.416], [8.988, 4.465, 5.871], [10.209, 4.839, 11.586], [6.354, 4.851, 11.337], [3.898, 2.398, 24.208], [6.394, 3.436, 14.768], [2.609, 4.151, 24.578], [5.497, 7.655, 19.181], [1.233, 4.15, 23.108], [0.11, 9.4, 22.812], [7.89, 5.893, 22.618], [7.885, 9.395, 22.617], [9.654, 2.477, 19.017], [3.895, 9.398, 24.209], [7.078, 9.26, 18.865], [5.364, 5.899, 22.811], [5.049, 7.648, 24.63], [6.76, 4.103, 20.742], [2.636, 9.398, 22.626], [5.43, 4.329, 19.05], [9.558, 5.84, 18.95], [0.298, 4.188, 19.217], [6.957, 2.099, 18.846], [7.854, 7.647, 24.57], [6.715, 0.623, 20.929], [4.031, 7.683, 20.682], [1.232, 7.651, 23.11], [10.057, 8.282, 17.452], [2.604, 0.648, 24.58], [2.85, 9.394, 20.514], [1.5, 7.666, 20.977], [3.9, 5.898, 24.206], [9.287, 7.78, 20.48], [6.484, 4.15, 23.103], [4.064, 4.272, 20.662], [10.295, 7.651, 24.633], [5.051, 4.149, 24.631], [2.606, 7.651, 24.582], [9.282, 0.435, 20.342], [1.53, 4.17, 20.978], [9.143, 9.398, 24.201], [2.64, 5.902, 22.625], [0.113, 2.401, 22.812], [5.359, 9.401, 22.813], [6.825, 5.972, 18.884], [9.145, 2.4, 24.202], [1.173, 9.312, 16.54], [0.439, 0.891, 19.125], [5.046, 0.65, 24.633], [2.95, 2.511, 20.583], [7.853, 0.651, 24.566], [10.293, 0.649, 24.63], [0.32, 7.475, 19.171], [4.04, 0.672, 20.823], [7.856, 4.152, 24.579], [6.718, 7.627, 20.935], [6.476, 0.65, 23.101], [7.887, 2.407, 22.618], [8.082, 9.36, 20.569], [0.116, 5.901, 22.817], [10.298, 4.148, 24.632], [1.54, 0.638, 20.946], [1.23, 0.65, 23.108], [9.145, 5.897, 24.204], [1.713, 2.48, 19.033], [1.496, 9.304, 18.965], [6.479, 7.65, 23.1], [4.515, 2.416, 19.226], [2.929, 5.957, 20.507], [5.632, 8.11, 16.978], [7.026, 10.25, 16.048], [2.638, 2.396, 22.626], [8.146, 5.855, 20.432], [5.361, 2.401, 22.813], [8.215, 2.411, 20.435], [9.277, 4.156, 20.765], [0.379, 0.454, 17.254], [4.788, 0.024, 14.536], [1.089, 4.875, 14.654], [1.955, 7.277, 16.109], [8.268, 2.031, 13.258], [4.312, 5.99, 18.856], [7.917, 8.484, 16.768], [0.42, 4.131, 17.185], [3.144, 9.663, 16.554], [5.878, 6.226, 12.02], [1.596, 5.921, 19.014], [0.644, 7.38, 13.743], [5.405, 0.74, 19.42], [10.326, 3.495, 15.57], [4.476, 9.515, 19.11], [2.569, 0.861, 13.328], [7.005, 1.913, 16.604], [9.361, 7.399, 13.332], [8.973, 2.415, 16.264], [5.295, 3.785, 16.965], [8.4, 7.486, 14.866], [4.974, 9.794, 16.297], [2.235, 6.304, 14.622], [5.173, 0.784, 17.432], [8.875, 4.331, 14.546], [4.416, 7.418, 11.818]]}, "structure_after_r2SCAN": {"cell_angstrom": [10.5, 10.5, 30.0], "elements": "O O O O O O O O Si O Si O O O Si O Si O O Si O Si O O Si Si Si O O O Si O O O Si O Si O O O Si O O O O O O O O Si Si Si Si O Si O O O O Si O O Si O Si O Si O O O Si Si Hf O O Hf Hf O O O O Hf O O O O O Hf O Hf O O O O Hf O O Hf O Hf O Hf O O O O O O Hf O O O O Hf Hf Hf O Hf O O Hf O O O Hf O Hf O O O Hf Hf O O Hf O Hf O O O Hf O Hf O O O O O O O Dy O O O O O Ta Ta O O Dy Ta O O O Ta Ta O O Ta", "tags": "00101010110110110010100000011110010101010110100010100010111100111010101121212222121221211112112121121212221122221211212211212212212211211112121111111111111111111111111111", "positions_angstrom": [[5.346, 7.885, 5.686], [6.791, 5.822, 6.086], [7.278, 10.262, 10.669], [0.037, 2.566, 6.902], [9.234, 5.721, 12.403], [3.437, 4.273, 8.32], [10.243, 3.245, 12.041], [1.665, 0.792, 5.933], [4.063, 1.04, 13.642], [6.356, 1.995, 10.016], [1.586, 2.216, 6.696], [7.148, 4.964, 9.93], [10.536, 0.674, 12.381], [2.336, 8.826, 7.432], [7.582, 0.993, 9.709], [1.906, 3.932, 10.013], [7.77, 0.373, 6.534], [4.191, 5.452, 6.062], [3.575, 5.931, 10.848], [1.474, 7.513, 7.908], [7.383, 4.02, 12.29], [8.383, 5.905, 6.356], [7.542, 0.557, 8.13], [5.347, 9.317, 7.882], [9.937, 8.491, 6.146], [5.214, 8.133, 8.997], [2.143, 9.734, 6.071], [3.943, 4.943, 14.849], [5.845, 8.676, 12.219], [4.102, 8.348, 10.142], [1.018, 0.584, 13.694], [5.153, 6.782, 8.081], [8.458, 3.424, 8.221], [5.069, 3.823, 11.244], [2.932, 2.97, 9.135], [4.958, 1.408, 12.334], [5.375, 6.476, 6.484], [0.66, 9.741, 14.515], [8.534, 5.994, 7.981], [3.389, 7.27, 13.314], [9.028, 3.075, 6.723], [8.933, 1.614, 10.422], [9.806, 4.866, 10.018], [8.937, 9.77, 6.235], [1.158, 5.556, 11.675], [9.098, 7.178, 5.609], [3.725, 9.862, 5.63], [1.899, 6.135, 7.129], [8.519, 8.354, 11.857], [8.52, 4.809, 9.091], [7.093, 8.776, 11.184], [2.922, 4.879, 6.89], [5.168, 9.394, 6.253], [10.449, 7.977, 7.6], [9.469, 1.812, 11.953], [0.84, 8.941, 5.367], [6.624, 7.95, 9.844], [4.037, 2.288, 14.701], [0.821, 1.902, 14.607], [4.802, 3.635, 15.24], [6.382, 10.398, 5.82], [2.355, 1.893, 8.082], [2.105, 5.564, 10.343], [3.772, 1.991, 10.064], [7.733, 3.346, 13.682], [8.192, 1.866, 6.026], [5.077, 2.24, 10.96], [2.261, 3.598, 6.098], [1.605, 6.86, 9.42], [8.988, 4.465, 5.871], [10.253, 4.773, 11.566], [6.368, 4.767, 11.319], [3.748, 2.146, 24.018], [6.374, 3.22, 14.609], [2.459, 3.899, 24.388], [5.36, 7.4, 18.992], [1.083, 3.898, 22.919], [-0.04, 9.148, 22.622], [7.74, 5.641, 22.428], [7.735, 9.143, 22.427], [9.514, 2.231, 18.837], [3.745, 9.146, 24.019], [6.964, 8.97, 18.682], [5.214, 5.647, 22.621], [4.899, 7.396, 24.44], [6.624, 3.842, 20.548], [2.486, 9.146, 22.436], [5.303, 4.076, 18.873], [9.421, 5.596, 18.772], [0.154, 3.942, 19.062], [6.83, 1.833, 18.659], [7.704, 7.394, 24.38], [6.569, 0.366, 20.74], [3.898, 7.438, 20.489], [1.082, 7.399, 22.92], [9.956, 8.044, 17.265], [2.454, 0.396, 24.39], [2.722, 9.148, 20.323], [1.368, 7.419, 20.787], [3.75, 5.646, 24.016], [9.16, 7.538, 20.294], [6.334, 3.897, 22.914], [3.929, 4.02, 20.483], [10.145, 7.398, 24.444], [4.901, 3.896, 24.441], [2.456, 7.399, 24.392], [9.136, 0.175, 20.138], [1.393, 3.917, 20.8], [8.993, 9.146, 24.011], [2.49, 5.65, 22.435], [-0.037, 2.148, 22.622], [5.209, 9.148, 22.624], [6.696, 5.73, 18.703], [8.995, 2.147, 24.012], [1.081, 9.073, 16.349], [0.304, 0.644, 18.941], [4.896, 0.397, 24.443], [2.811, 2.261, 20.394], [7.703, 0.399, 24.376], [10.143, 0.397, 24.44], [0.195, 7.229, 18.984], [3.9, 0.43, 20.634], [7.706, 3.899, 24.389], [6.58, 7.376, 20.753], [6.326, 0.398, 22.911], [7.737, 2.155, 22.428], [7.944, 9.104, 20.385], [-0.034, 5.649, 22.627], [10.148, 3.895, 24.442], [1.396, 0.382, 20.756], [1.08, 0.398, 22.918], [8.995, 5.645, 24.014], [1.573, 2.226, 18.858], [1.393, 9.044, 18.768], [6.329, 7.398, 22.91], [4.362, 2.175, 19.02], [2.797, 5.707, 20.319], [5.506, 7.833, 16.801], [6.96, 9.97, 15.939], [2.488, 2.144, 22.437], [8.012, 5.617, 20.246], [5.211, 2.148, 22.623], [8.078, 2.156, 20.251], [9.131, 3.91, 20.594], [0.314, 0.214, 17.07], [4.789, -0.21, 14.382], [1.08, 4.668, 14.545], [1.952, 7.018, 16.061], [8.32, 1.895, 13.143], [4.18, 5.731, 18.672], [7.797, 8.168, 16.626], [0.326, 3.887, 17.044], [3.047, 9.461, 16.33], [5.915, 6.128, 12.033], [1.46, 5.668, 18.841], [0.716, 7.226, 13.697], [5.267, 0.514, 19.226], [10.29, 3.264, 15.422], [4.352, 9.278, 18.915], [2.572, 0.61, 13.197], [6.942, 1.648, 16.414], [9.441, 7.36, 13.223], [8.924, 2.143, 16.035], [5.279, 3.537, 16.809], [8.414, 7.357, 14.7], [4.888, 9.54, 16.134], [2.228, 6.101, 14.538], [5.075, 0.545, 17.244], [8.848, 4.189, 14.481], [4.474, 7.343, 11.821]]}, "notes_on_the_results": {"known_limit": "Where our DFT code holds a lanthanide's 4f shell in the core, it uses pslibrary's PAW files with an added f projector. That projector was set by agreement with VASP, so a repeat in VASP isn't wholly independent. "}, "run_times": ["melt and quench of 2 cells with the learned potential PET-MAD, 64 runs (170 atoms): 2,599 to 6,915 s each on 4 vCPUs (AMD EPYC, Intel Xeon).", "r²SCAN relaxation in our DFT code, 128 runs (170 atoms): 125 to 1,267 s each on 16 vCPUs (AMD EPYC, Intel Xeon).", "HSE06 single point in our DFT code, 4 runs (170 atoms): 543 to 1,200 s each on 16 vCPUs (AMD EPYC, Intel Xeon)."]}